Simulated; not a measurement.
{"formula": "Y4IrIn", "space_group": "F-43m", "property": "electron–phonon coupling and superconductivity", "method": {"name": "An attempt at harmonic phonons and their coupling to the electrons by linear response in r²SCAN, without spin–orbit coupling, and then at the isotropic Eliashberg equations, with an assumed μ* of 0.13, the conventional value (arXiv:cond-mat/9604124), which we take at the phonons' root mean square energy", "program": "dft", "known_error": "In our tests on 39 superconductors it gave 0.3 to 5.5 times the measured transition temperature, and typically 1.3 times, on 20 its λ was typically 1.5 times the value inferred from experiment, and a few metals that hardly superconduct, or don't, got transitions of up to 12 K."}, "notes": ["The DFT code relaxed the crystal again in r²SCAN, where its volume is the same. Linear response gave its harmonic phonons and their coupling to the electrons, on a mesh that stands for a supercell 14 Å wide. The electrons' smearing of 0.4 eV, with which the phonons were calculated, can hide a weak charge-density wave. For the sums over the Fermi surface, the phonons and their coupling were interpolated onto a much denser mesh.", "Spin–orbit coupling is left out, which may matter with Ir."], "caution": "Some of these results are doubtful; see the notes after them.", "values": {"electron_phonon_coupling_lambda": null, "superconducting_temperature_K": null}, "structure": {"cell": {"a": 13.688}, "sites": [["Y", "16e", 0.0987, 0.0987, 0.0987], ["Y", "24f", 0.3093, 0, 0], ["Y", "24g", 0.5581, 0.25, 0.25], ["Ir", "16e", 0.8907, 0.8907, 0.8907], ["In", "16e", 0.333, 0.333, 0.333]], "relaxed_in": "r²SCAN", "starting_structure": "a calculated one from the Materials Project"}, "ground_state": {"method": "r²SCAN", "program": "dft", "energy_above_hull_meV_per_atom": 7, "magnetic_order": "ferromagnetic", "kind_of_order_is_decided_in_this_method": false}, "notes_on_the_results": {"notes": ["No value is given. The ground state has moments, which a run in PBEsol didn't keep, and this calculation is of the crystal without them.", "It is a semimetal or a poor metal, with a plasma energy of 1.2 eV in r²SCAN, whose few carriers depend too much on the functional and the mesh. The run's numbers follow all the same. They may be far off.", "Coupling: λ = 0.64, with 0.79 states per eV per atom at r²SCAN's Fermi level. The density of states is averaged over much less than 0.1 eV, and a mean over that range differs from it. The phonons that couple have a logarithmic mean of 10.0 meV and a root mean square of 12.7 meV, so λ⟨ω²⟩ = 103 meV². That product goes inversely as the mass of the atoms that move, so it weighs light atoms most, and compares the strength of scattering only between crystals of like masses. The highest phonon is 24.1 meV.", "Phonons under 10.6 meV give half of λ. By wavevector, the 45% of the zone that couples most strongly gives half. The three lowest of the 72 branches give 17%. By the atoms that move, Y gives 0.39, Ir gives 0.16 and In gives 0.09.", "Transition: the isotropic Eliashberg equations give 2.0 K with an assumed repulsion of μ* = 0.13 at the phonons' root mean square energy, 2.9 K with 0.10 and 1.3 K with 0.16. McMillan's formula gives 2.3 K, and Allen and Dynes's 2.4 K.", "The anisotropic equations, which let the gap vary over the Fermi surface as it can in a clean crystal, and follow the density of states away from the Fermi level, give 1.9 K. At a quarter of that temperature, the middle 90% of the states at the Fermi level have gaps of 0.27 to 0.31 meV, a spread of 13% of their mean.", "The coupling makes the electrons 1 + λ = 1.64 times as heavy, and with that their heat capacity over the temperature is γ = 18.19 mJ/(mol K²) per formula unit. The bands alone give a plasma energy of E = 1.2 eV and a Fermi speed of v = 0.14 × 10⁶ m/s, in the mean over directions. Without defects, the London penetration depth is then ħc√(1 + λ)/E = 213 nm. Mitrović's fit gives a superconducting gap of Δ = 0.314 meV for the isotropic transition, and so a coherence length of ħv/(πΔ(1 + λ)) = 55 nm.", "With an eighth of the points on the mesh for the Fermi surface, λ comes out 10% lower, and the transition 0.6 K lower. The density of states on the mesh for the Fermi surface is 32% above the converged one, so λ is probably about as much too high. The figure that is given for the states at the Fermi level is the converged one, and not the mesh's. The phonons' own mesh wasn't refined. At q = (0.5, 0.5, 0.5) in the reciprocal axes of the cell that is given, where a distortion would double the primitive cell, the phonons are merely interpolated, so an instability there could be missed.", "The remaining notes are on the crystal's structure and ground state.", "DFT often gives a metal weak moments that the real one lacks, so this one's may not be real.", "The moments vanish in a run with spin–orbit coupling, so the magnetic order that is given may exist only without it."]}, "run_times": {"this_property": ["r²SCAN single point, 2 runs (24 atoms): 9 s (16 k-points) and 32 s (5×5×5 k-mesh) on 4 vCPUs (Intel Xeon).", "r²SCAN relaxation (24 atoms, 4×4×4 k-mesh, 3 steps): 16 s on 16 vCPUs (Intel Xeon).", "r²SCAN DFPT electron–phonon coupling with its ground state, Boltzmann resistivity and Eliashberg equations (24 atoms, 32 k-points, 4-point q-mesh, 864-point fine k- and q-mesh): 5.8 h on 60 vCPUs (Intel Xeon).", "Together these used 348 vCPU-hours."]}}